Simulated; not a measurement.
{"formula": "Pb4Sn2Ta2O13", "space_group": "Imm2", "property": "electric field gradients and quadrupole couplings", "method": {"name": "r²SCAN", "program": "dft", "known_error": "In our tests on 74 crystals, 83 quadrupole couplings of various elements lay typically 10% from the measured ones, and within 25% four times in five, though small ones can be far off."}, "notes": ["The gradients are for atoms at rest. Vzz is the tensor's principal value of largest size. A coupling is the size of eQVzz/h, for the isotope's tabulated quadrupole moment Q (Stone, IAEA, INDC(NDS)-0833, 2021). A site's number counts its element's sites in the structure's order.", "Spin–orbit coupling is left out, which can move the gradients at and beside Pb, Sn and Ta. In our tests it moved some heavy elements' by next to nothing, and Bi's in Bi₂Se₃ by over half.", "We haven't compared a gradient at Pb1 and Pb2 with measurement, so the known error doesn't cover it.", "The remaining notes are on the crystal's structure and ground state.", "The gap in r²SCAN is typically 20 to 30% too narrow, by our tests.", "With spin–orbit coupling a gap in r²SCAN is usually too narrow, so it needn't be nearer the real one than the gap without."], "caution": "Some of these results are doubtful; see the notes after them.", "structure": {"cell": {"a": 7.469, "b": 7.531, "c": 10.68}, "sites": [["Pb", "4c", 0.2569, 0, 0], ["Pb", "4d", 0, 0.2522, 0.243], ["Sn", "4c", 0.2507, 0, 0.4904], ["Ta", "4d", 0, 0.2502, 0.7412], ["O", "2a", 0, 0, 0.1169], ["O", "2a", 0, 0, 0.4113], ["O", "2a", 0, 0, 0.7938], ["O", "2b", 0, 0.5, 0.0666], ["O", "2b", 0, 0.5, 0.6716], ["O", "8e", 0.1882, 0.3053, 0.8606], ["O", "8e", 0.1945, 0.2059, 0.6136]], "relaxed_in": "r²SCAN", "starting_structure": "a guess, made by putting other elements into another crystal's structure, and relaxing or resizing it with learned potentials"}, "values": {"sites": {"Pb1": {"Vzz_1e21_V_per_m2": -23.2, "asymmetry": 0.6}, "Pb2": {"Vzz_1e21_V_per_m2": 15.4, "asymmetry": 0.99}, "Sn": {"Vzz_1e21_V_per_m2": -5.77, "asymmetry": 0.55}, "Ta": {"Vzz_1e21_V_per_m2": 9.59, "asymmetry": 0.41, "isotope": "181Ta", "quadrupole_coupling_size_MHz": 735, "highest_NQR_line_MHz": 155}, "O1": {"Vzz_1e21_V_per_m2": 0.95, "asymmetry": 0.28, "Vzz_axis": "along a", "isotope": "17O", "quadrupole_coupling_size_MHz": 0.587, "highest_NQR_line_MHz": 0.173}, "O2": {"Vzz_1e21_V_per_m2": -6.02, "asymmetry": 0.96, "Vzz_axis": "along b", "isotope": "17O", "quadrupole_coupling_size_MHz": 3.72, "highest_NQR_line_MHz": 0.992}, "O3": {"Vzz_1e21_V_per_m2": -1.21, "asymmetry": 0.06, "Vzz_axis": "along a", "isotope": "17O", "quadrupole_coupling_size_MHz": 0.749, "highest_NQR_line_MHz": 0.224}, "O4": {"Vzz_1e21_V_per_m2": 6.58, "asymmetry": 0.72, "Vzz_axis": "along a", "isotope": "17O", "quadrupole_coupling_size_MHz": 4.07, "highest_NQR_line_MHz": 1.13}, "O5": {"Vzz_1e21_V_per_m2": -0.51, "asymmetry": 0.86, "Vzz_axis": "along a", "isotope": "17O", "quadrupole_coupling_size_MHz": 0.314, "highest_NQR_line_MHz": 0.085}, "O6": {"Vzz_1e21_V_per_m2": 3.89, "asymmetry": 0.2, "Vzz_axis": "towards a neighbouring Sn", "isotope": "17O", "quadrupole_coupling_size_MHz": 2.41, "highest_NQR_line_MHz": 0.718}, "O7": {"Vzz_1e21_V_per_m2": 4.39, "asymmetry": 0.35, "Vzz_axis": "at 58° to its shortest bond (to Ta)", "isotope": "17O", "quadrupole_coupling_size_MHz": 2.72, "highest_NQR_line_MHz": 0.796}}}, "ground_state": {"method": "r²SCAN", "program": "dft", "energy_above_hull_meV_per_atom": 0, "magnetic_order": "none"}, "notes_on_the_results": {"notes": ["By Löwdin's projections, O2's p orbital along the axis of Vzz holds 1.79 electrons, and the two across it 1.64 each on average; O4's p orbital along the axis of Vzz holds 1.57 electrons, and the two across it 1.76 each on average; O7's p orbital along the axis of Vzz holds 1.60 electrons, and the two across it 1.72 each on average. These counts move charge from anions to cations, so they compare only between sites with like neighbours, and to about 0.03 electron. In our tests an imbalance of under 0.2 electron followed the gradient poorly.", "Where the asymmetry is near 1, Vzz's sign and axis say little."]}, "run_times": {"this_property": ["r²SCAN single point with electric field gradients (21 atoms, 5×5×5 k-mesh): 33 s on 4 vCPUs (Intel Xeon).", "r²SCAN single point (21 atoms, 5×5×5 k-mesh): 45 s on 4 vCPUs (Intel Xeon).", "Together these used 5.2 vCPU-minutes."]}}